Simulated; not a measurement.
{"formula": "AgCuBr6", "space_group": "P-1", "property": "Bader charges", "method": {"name": "r²SCAN+rVV10, with Bader's analysis of the density", "program": "our DFT code", "known_error": "In our tests on over 100 crystals, our DFT code's and VASP's mean charges of an element differed by 0.01 e in the median, and by about 0.3 e at most, in perchlorates, where our DFT code's match a calculation with all the electrons."}, "notes": ["Sites are numbered by element in the order of the structure's list, and are given only where an element's atoms differ by 0.05 e or more.", "A Bader charge is not an oxidation state: in a salt it's usually smaller, and in an alloy it also counts how the atoms share the space.", "Our own script averages the atoms' charges, and gives any maximum of the density on a bond between two like atoms of a non-metal or metalloid to those atoms.", "The remaining notes are on the crystal's structure and ground state.", "r²SCAN binds monovalent Cu in halides too weakly against divalent Cu and the metal, by 0.3 to 0.5 eV for each Cu atom in our tests against measurement. So it makes the real CuCl, CuBr and CuI unstable, and halides with less Cu too stable.", "A non-collinear magnetic order, of which none was calculated, may be lower.", "Without a U, the gap in r²SCAN+rVV10 of a compound with moments on an open d shell can be several times too narrow.", "r²SCAN+rVV10 can choose the wrong magnetic order, or give one to a crystal that really has none."], "caution": "The crystal's structure or ground state is in some doubt; see the notes after the results.", "structure": {"cell": {"a": 6.454, "b": 7.089, "c": 7.183, "alpha": 121.12, "beta": 107.05, "gamma": 102.38}, "sites": [["Ag", "1a", 0, 0, 0], ["Cu", "1c", 0, 0.5, 0], ["Br", "2i", 0.0576, 0.1904, 0.5457], ["Br", "2i", 0.3055, 0.4424, 0.2223], ["Br", "2i", 0.3159, 0.8482, 0.1023]], "relaxed_in": "r²SCAN+rVV10", "starting_structure": "a calculated one from the Alexandria database"}, "values": {"mean_charges_e": {"Ag": 0.63, "Cu": 0.81, "Br": -0.24}, "charges_of_unlike_sites_e": {"Br1": 0.01, "Br2": -0.36, "Br3": -0.37}, "mean_basin_volumes_Å3": {"Ag": 19.1, "Cu": 12.1, "Br": 34.4}}, "ground_state": {"method": "r²SCAN+rVV10", "program": "our DFT code", "energy_above_hull_meV_per_atom": 64, "magnetic_order": "antiferromagnetic"}, "notes_on_the_results": {"notes": ["The remaining notes are on the crystal's structure and ground state.", "The crystal's relaxation moved far from the starting structure."]}, "run_times": {"this_property": ["Our DFT code, r²SCAN+rVV10 single point with Bader charges (16 atoms, 224 k-points, spin-polarised): 4.9 min on 16 vCPUs (Intel Xeon)."]}}